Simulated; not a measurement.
{"material": "amorphous SiO₂/largely crystalline HfO₂ with an oxide layer of 75% Al and 25% Sc", "family": "dipole layers between amorphous silica and largely crystalline hafnia", "design": {"dopant": "Sc", "codopant": "Al", "share": 75}, "added_cations_1e14_per_cm2": {"Al": 5.44, "Sc": 1.81}, "method": "Learned potentials made this structure. NEP89 quenched the two films, and PET-MAD relaxed them, and then, with every mass set to 25 u, melted the middle of the stack at 5000 K, held it at 3200 K for 4.5 ps, cooled it to 1400 K in 9 ps and then to 100 K, and relaxed it. r²SCAN at 500 eV (PAW, Γ point, dipole correction) then relaxed it for up to 12 steps, towards 0.12 eV/Å. Atoms tagged 0 stayed where the potentials put them, and those tagged 2 moved as one body. The undoped stacks' and crystalline oxides' values were calculated beforehand in the DFT code, with the same PAW files. A threshold shift is the vacuum step of a blank, which is the same stack with a layer of HfO₂, less this stack's.", "check_against_measurements": "This method missed its check: for six elements, differences between mean shifts were 0.32 V off, where 0.25 was allowed and predicting no change gives 0.44. That supports a large change's direction, and not its size. The other quantities are unchecked. Measured with Al alone, in other stacks: +40 mV for each 10¹⁴/cm² (Suarez-Segovia et al., IEEE Electron Device Letters), and +0.12 V for 0.56 nm of its oxide (Zheng et al., IEEE Transactions on Electron Devices, 2022). Measured with Sc alone, in other stacks: −0.05 V for a whole film of its oxide, with fixed charge taken out (Adachi et al., ECS Transactions 11(4), 157, 2007).", "limits": "There is no silicon channel, gate metal or fixed charge, and the layer was put at the interface by hand. The potentials have no explicit long-range electrostatics. PET-MAD's energies favour large dipoles more than r²SCAN's do, so it probably exaggerates differences between layers. The slab's free faces can set its gap. The melt's height is fixed by an assumed volume for each oxide, which the added thickness mostly repeats.", "note": "This is one small glass. Its step scatters from glass to glass by 0.6 to 1.2 V, depending on the layer, so only the mean of many is a prediction. A state's shares are as the DFT code divides it among the atoms, and another division would give other shares.", "zero_of_the_shifts": "The blank only adds HfO₂ to HfO₂, which should shift nothing, yet its vacuum step lies 0.26 ± 0.05 V from that of the stack with no layer, for an unknown cause. So the zero of these shifts is unsure by about that much, and those from the blank were mostly more negative than the measured ones.", "threshold_shift_of_all_cells_V": {"mean": 0.098, "standard_error": 0.076, "cells": 128, "mean_from_the_stack_with_no_layer": 0.363}, "r2SCAN": {"vacuum_step_hafnia_less_silica_eV": -1.502, "slab_gap_eV": 4.084, "highest_filled_state_shares": {"O": 0.95, "Si": 0.0, "Hf": 0.05, "Al": 0.0, "Sc": 0.0}, "lowest_empty_state_shares": {"O": 0.45, "Si": 0.0, "Hf": 0.47, "Al": 0.01, "Sc": 0.06}, "threshold_shift_V": 0.213, "largest_force_left_eV_per_angstrom": 0.165, "dopants": {"Al": {"effective_coordination_number": 3.91, "oxygen_bond_angstrom": 1.77, "share_of_its_oxygens_on_Si": 0.5, "share_of_its_oxygens_on_Hf": 0.4}, "Sc": {"effective_coordination_number": 4.61, "oxygen_bond_angstrom": 2.095, "share_of_its_oxygens_on_Si": 0.12, "share_of_its_oxygens_on_Hf": 0.62}}, "Si_O_Si_bridges": 41, "oxygens_on_one_Si": 14, "O_O_bonds": 0}, "structure_from_the_learned_potentials": {"cell_angstrom": [10.5, 10.5, 29.0], "elements": "O O O Si O Si Si Si Si O O O Si O O Si O O Si O Si O O Si O Si O Si O Si O O O O O Si O O Si O Si O O O O O O Si O O O O O O O Si O Si Si Si Si O Si O O O O O Si O O O O Hf O Hf Hf O O O O O O O O O Hf Hf O O O Hf O Hf O O O O Hf O Hf O O O Hf O Hf Hf O O O O Hf Hf Hf O Hf Hf O Hf O O O Hf Hf Hf O O O Hf O Hf O O O O O O O O Hf O O O O O O O Al O Al O O Al Sc O O Al O O Sc Al Al O", "tags": "10100111100101111100001100001000111111010101001000010001111010110101010022122122122221112121112222212211211121221221111211112212122111212111122211111111111111111111", "positions_angstrom": [[2.772, 5.292, 10.428], [8.64, 5.703, 7.779], [2.251, 9.819, 9.387], [5.654, 4.928, 6.97], [6.681, 10.021, 9.079], [5.888, 0.933, 9.388], [0.638, 2.693, 11.091], [2.628, 6.394, 11.614], [1.595, 4.815, 9.439], [6.353, 4.644, 8.416], [8.553, 8.902, 7.661], [7.861, 0.042, 12.341], [1.719, 0.686, 8.76], [5.92, 10.474, 15.171], [8.901, 5.683, 12.019], [9.2, 9.901, 11.747], [6.602, 2.051, 10.345], [0.166, 10.478, 12.177], [2.967, 1.622, 6.191], [2.766, 3.223, 5.88], [8.082, 9.222, 9.158], [2.188, 3.916, 8.249], [7.935, 7.719, 9.944], [1.439, 10.475, 13.235], [8.873, 7.211, 5.632], [7.969, 4.474, 8.626], [9.904, 9.843, 5.62], [2.728, 4.519, 6.834], [9.63, 2.808, 11.779], [0.227, 0.651, 6.161], [0.451, 7.987, 7.002], [4.494, 1.259, 5.698], [7.32, 3.519, 12.49], [9.165, 9.98, 10.102], [8.189, 4.367, 10.155], [2.938, 8.384, 9.565], [1.196, 1.586, 10.03], [5.241, 9.479, 12.364], [8.563, 2.838, 6.238], [1.373, 9.038, 14.001], [8.208, 5.837, 6.208], [5.228, 1.645, 12.555], [2.876, 1.287, 7.785], [3.029, 3.606, 14.458], [8.455, 3.114, 7.852], [5.592, 3.574, 6.104], [1.629, 2.937, 12.308], [9.53, 8.482, 6.448], [0.432, 0.506, 7.777], [6.58, 5.996, 6.161], [1.726, 0.815, 5.499], [2.156, 7.762, 10.884], [4.114, 5.325, 7.095], [0.811, 6.047, 8.788], [7.326, 1.817, 5.823], [8.206, 7.078, 11.449], [4.556, 0.564, 10.299], [6.048, 2.783, 11.702], [4.41, 0.376, 11.936], [1.43, 6.865, 7.536], [4.436, 3.901, 15.132], [1.761, 5.754, 6.385], [8.62, 4.072, 11.666], [0.45, 4.028, 10.191], [8.563, 4.352, 5.553], [4.175, 6.678, 12.171], [5.712, 1.647, 7.937], [4.503, 8.299, 9.914], [5.797, 2.002, 6.366], [6.576, 6.836, 11.86], [2.737, 7.598, 8.166], [9.898, 2.016, 5.857], [8.416, 3.045, 21.688], [9.89, 10.044, 23.072], [2.429, 9.924, 17.732], [9.891, 3.044, 23.072], [2.052, 8.294, 21.969], [7.257, 8.206, 19.832], [0.685, 4.792, 23.44], [3.165, 6.544, 21.684], [0.989, 0.94, 14.509], [5.886, 6.546, 21.491], [8.744, 1.296, 23.501], [3.493, 4.794, 23.498], [8.414, 6.548, 21.688], [4.28, 4.867, 16.452], [5.998, 3.066, 19.365], [3.247, 8.024, 17.955], [0.685, 8.295, 23.443], [6.616, 7.646, 14.526], [5.885, 10.045, 21.491], [6.266, 9.974, 19.264], [6.79, 4.872, 19.892], [0.656, 6.563, 19.356], [0.639, 3.044, 21.484], [5.934, 1.294, 23.447], [3.168, 3.045, 21.684], [8.745, 8.297, 23.501], [4.639, 3.043, 23.074], [7.812, 1.612, 16.542], [7.303, 1.296, 21.976], [3.492, 1.295, 23.498], [1.833, 6.438, 17.622], [9.606, 0.843, 19.219], [7.304, 4.795, 21.974], [0.495, 4.32, 14.746], [5.911, 6.641, 19.429], [0.624, 10.148, 19.276], [0.636, 10.043, 21.485], [6.826, 6.823, 17.596], [0.637, 6.545, 21.486], [8.746, 4.797, 23.5], [6.972, 9.535, 13.927], [7.301, 8.296, 21.978], [2.054, 4.793, 21.969], [2.081, 1.088, 19.759], [2.938, 4.645, 18.09], [3.162, 1.316, 18.147], [9.571, 6.002, 18.22], [4.636, 10.044, 23.075], [10.012, 8.398, 19.155], [4.805, 8.603, 19.106], [1.787, 4.89, 19.746], [5.846, 6.447, 15.829], [2.053, 1.295, 21.968], [9.89, 6.545, 23.072], [2.196, 2.775, 17.159], [5.934, 4.794, 23.445], [4.138, 6.097, 18.823], [4.637, 6.543, 23.075], [5.889, 3.044, 21.49], [8.61, 7.805, 17.881], [9.724, 7.629, 16.182], [7.701, 9.751, 17.822], [3.492, 8.294, 23.497], [1.951, 8.183, 19.756], [0.685, 1.295, 23.44], [4.047, 3.092, 18.943], [5.174, 0.792, 17.859], [6.904, 1.317, 19.836], [10.457, 9.358, 15.382], [3.164, 10.045, 21.685], [8.413, 10.046, 21.688], [5.933, 8.294, 23.45], [5.256, 2.596, 15.507], [5.323, 5.036, 14.225], [8.762, 9.809, 14.73], [5.124, 4.085, 11.506], [6.045, 1.262, 16.284], [2.879, 0.245, 12.482], [5.464, 5.444, 12.503], [10.387, 10.484, 17.04], [9.765, 3.38, 16.782], [5.184, 7.975, 11.442], [0.77, 2.586, 15.706], [7.936, 5.003, 15.744], [4.375, 7.633, 16.393], [1.732, 4.236, 13.472], [6.666, 3.542, 17.662], [9.001, 8.277, 12.208], [9.818, 5.403, 16.092], [8.838, 0.648, 17.654], [8.0, 3.43, 16.597], [1.785, 5.834, 12.82]]}, "structure_after_r2SCAN": {"cell_angstrom": [10.5, 10.5, 29.0], "elements": "O O O Si O Si Si Si Si O O O Si O O Si O O Si O Si O O Si O Si O Si O Si O O O O O Si O O Si O Si O O O O O O Si O O O O O O O Si O Si Si Si Si O Si O O O O O Si O O O O Hf O Hf Hf O O O O O O O O O Hf Hf O O O Hf O Hf O O O O Hf O Hf O O O Hf O Hf Hf O O O O Hf Hf Hf O Hf Hf O Hf O O O Hf Hf Hf O O O Hf O Hf O O O O O O O O Hf O O O O O O O Al O Al O O Al Sc O O Al O O Sc Al Al O", "tags": "10100111100101111100001100001000111111010101001000010001111010110101010022122122122221112121112222212211211121221221111211112212122111212111122211111111111111111111", "positions_angstrom": [[2.881, 5.342, 10.369], [8.64, 5.703, 7.779], [2.244, 9.814, 9.395], [5.654, 4.928, 6.97], [6.681, 10.021, 9.079], [5.932, 0.954, 9.376], [0.76, 2.717, 11.128], [2.702, 6.37, 11.623], [1.658, 4.851, 9.441], [6.353, 4.644, 8.416], [8.553, 8.902, 7.661], [8.036, 0.145, 12.358], [1.719, 0.686, 8.76], [6.252, 10.527, 15.217], [8.96, 5.709, 11.984], [9.311, 9.939, 11.701], [6.666, 2.07, 10.32], [0.299, 10.475, 12.098], [2.967, 1.622, 6.191], [2.766, 3.223, 5.88], [8.082, 9.222, 9.158], [2.188, 3.916, 8.249], [7.947, 7.732, 9.946], [1.597, 10.472, 13.132], [8.873, 7.211, 5.632], [7.969, 4.474, 8.626], [9.904, 9.843, 5.62], [2.728, 4.519, 6.834], [9.756, 2.843, 11.817], [0.227, 0.651, 6.161], [0.451, 7.987, 7.002], [4.494, 1.259, 5.698], [7.444, 3.489, 12.475], [9.192, 9.987, 10.066], [8.264, 4.34, 10.142], [2.938, 8.377, 9.579], [1.231, 1.618, 10.018], [5.412, 9.485, 12.348], [8.563, 2.838, 6.238], [1.508, 9.035, 13.896], [8.208, 5.837, 6.208], [5.365, 1.633, 12.553], [2.876, 1.287, 7.785], [3.486, 3.71, 14.302], [8.455, 3.114, 7.852], [5.592, 3.574, 6.104], [1.792, 2.883, 12.324], [9.53, 8.482, 6.448], [0.432, 0.506, 7.777], [6.58, 5.996, 6.161], [1.726, 0.815, 5.499], [2.186, 7.741, 10.916], [4.114, 5.325, 7.095], [0.811, 6.047, 8.788], [7.326, 1.817, 5.823], [8.254, 7.104, 11.447], [4.621, 0.579, 10.289], [6.156, 2.792, 11.702], [4.563, 0.367, 11.914], [1.43, 6.865, 7.536], [4.8, 3.973, 15.129], [1.761, 5.754, 6.385], [8.723, 4.083, 11.65], [0.57, 4.088, 10.289], [8.563, 4.352, 5.553], [4.247, 6.672, 12.2], [5.712, 1.647, 7.937], [4.504, 8.304, 9.944], [5.797, 2.002, 6.366], [6.641, 6.862, 11.88], [2.737, 7.598, 8.166], [9.898, 2.016, 5.857], [8.989, 3.12, 21.784], [10.463, 10.119, 23.169], [2.793, 9.992, 17.861], [10.465, 3.119, 23.169], [2.626, 8.368, 22.066], [7.8, 8.277, 19.917], [1.259, 4.867, 23.536], [3.739, 6.618, 21.781], [1.263, 0.963, 14.401], [6.46, 6.62, 21.587], [9.318, 1.37, 23.597], [4.066, 4.869, 23.595], [8.987, 6.622, 21.785], [4.614, 4.94, 16.446], [6.494, 3.159, 19.455], [3.763, 8.095, 18.042], [1.258, 8.369, 23.54], [6.95, 7.677, 14.556], [6.459, 10.119, 21.588], [6.8, 10.045, 19.332], [7.338, 4.939, 20.0], [1.182, 6.629, 19.451], [1.212, 3.118, 21.581], [6.507, 1.368, 23.544], [3.741, 3.119, 21.781], [9.318, 8.371, 23.598], [5.213, 3.118, 23.171], [8.108, 1.748, 16.69], [7.876, 1.37, 22.073], [4.065, 1.37, 23.594], [2.343, 6.53, 17.737], [10.236, 0.824, 19.185], [7.878, 4.87, 22.071], [0.895, 4.2, 14.917], [6.437, 6.7, 19.505], [1.234, 10.162, 19.474], [1.21, 10.118, 21.582], [7.314, 6.919, 17.664], [1.21, 6.619, 21.582], [9.319, 4.872, 23.596], [7.217, 9.569, 13.911], [7.874, 8.37, 22.074], [2.628, 4.867, 22.066], [2.665, 1.161, 19.89], [3.423, 4.703, 18.154], [3.629, 1.406, 18.219], [10.081, 6.077, 18.322], [5.21, 10.118, 23.172], [10.58, 8.482, 19.201], [5.339, 8.66, 19.184], [2.32, 4.967, 19.842], [6.312, 6.469, 15.89], [2.627, 1.369, 22.065], [10.463, 6.619, 23.169], [2.603, 2.803, 17.228], [6.507, 4.868, 23.541], [4.677, 6.124, 18.878], [5.21, 6.618, 23.171], [6.462, 3.118, 21.587], [9.115, 7.867, 17.988], [10.188, 7.787, 16.3], [8.249, 9.846, 17.906], [4.065, 8.369, 23.593], [2.499, 8.244, 19.89], [1.258, 1.37, 23.537], [4.535, 3.154, 19.01], [5.614, 0.817, 17.934], [7.448, 1.409, 19.874], [10.741, 9.527, 15.352], [3.738, 10.119, 21.782], [8.987, 10.12, 21.785], [6.506, 8.369, 23.546], [5.595, 2.668, 15.584], [5.729, 5.1, 14.261], [9.008, 9.786, 14.701], [5.232, 4.103, 11.554], [6.398, 1.316, 16.322], [3.033, 0.197, 12.396], [5.575, 5.472, 12.537], [10.703, 11.043, 16.684], [10.082, 3.471, 16.965], [5.237, 7.978, 11.448], [1.006, 2.412, 15.911], [8.358, 5.106, 15.806], [4.849, 7.688, 16.491], [1.997, 4.142, 13.523], [6.997, 3.795, 17.738], [9.033, 8.328, 12.186], [10.274, 5.402, 16.185], [9.287, 0.814, 17.706], [8.333, 3.555, 16.701], [1.885, 5.726, 12.808]]}, "run_times": ["melt and quench of 2 cells with the learned potential PET-MAD, 64 runs (164 atoms): 2,439 to 7,395 s each on 4 vCPUs (AMD EPYC, Intel Xeon).", "r²SCAN relaxation, 128 runs (164 atoms): 96 to 941 s each on 16 vCPUs (AMD EPYC, Intel Xeon).", "HSE06 single point, 4 runs (164 atoms): 360 to 808 s each on 16 vCPUs (AMD EPYC, Intel Xeon)."]}